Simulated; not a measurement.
{"formula": "Ag2Sc2PuS6", "space_group": "C2/m", "property": "electric field gradients and quadrupole couplings", "method": {"name": "r²SCAN", "program": "dft", "known_error": "In our tests on 74 crystals, none a known magnet or with a U, 83 quadrupole couplings lay typically 10% from the measured ones, but small ones can be far off, and in four salts with nearly degenerate d orbitals Fe's Mössbauer splittings were mostly 1.6 to 3 times too large."}, "notes": ["The gradients are for atoms at rest. Vzz is the tensor's principal value of largest size. A coupling is the size of eQVzz/h, for the isotope's tabulated quadrupole moment Q (Stone, IAEA, INDC(NDS)-0833, 2021). A site's number counts its element's sites in the structure's order.", "Spin–orbit coupling is left out, which can move the gradients at and beside Pu. In our tests it moved some heavy elements' by next to nothing, and Bi's in Bi₂Se₃ by over half.", "The remaining notes are on the crystal's structure and ground state.", "A partly filled 5f shell has several states in r²SCAN, and a calculation can end in one that is up to 0.1 eV per atom above the lowest, with another gap and another ranking of the magnetic orders.", "r²SCAN puts the filled 5f levels of plutonium too high and the empty ones too low, so the real gap may be much wider than r²SCAN's.", "r²SCAN can choose the wrong magnetic order, or give one to a crystal that really has none."], "caution": "Some of these results are doubtful; see the notes after them.", "structure": {"cell": {"a": 6.603, "b": 11.611, "c": 6.456, "beta": 100.5}, "sites": [["Ag", "4g", 0, 0.1282, 0], ["Sc", "4h", 0, 0.3344, 0.5], ["Pu", "2c", 0, 0, 0.5], ["S", "4i", 0.3027, 0, 0.2754], ["S", "8j", 0.2084, 0.1744, 0.7213]], "relaxed_in": "r²SCAN", "starting_structure": "a calculated one from the Alexandria database"}, "values": {"sites": {"Ag": {"Vzz_1e21_V_per_m2": -9.77, "asymmetry": 0.51}, "Sc": {"Vzz_1e21_V_per_m2": 1.05, "asymmetry": 0.44, "Vzz_axis": "at 80° to its shortest bond (to S)", "isotope": "45Sc", "quadrupole_coupling_size_MHz": 5.58, "highest_NQR_line_MHz": 1.17}, "Pu": {"Vzz_1e21_V_per_m2": null}, "S1": {"Vzz_1e21_V_per_m2": -3.46, "asymmetry": 0.91, "isotope": "33S", "quadrupole_coupling_size_MHz": 5.81, "highest_NQR_line_MHz": 3.28}, "S2": {"Vzz_1e21_V_per_m2": 3.84, "asymmetry": 0.27, "isotope": "33S", "quadrupole_coupling_size_MHz": 6.45, "highest_NQR_line_MHz": 3.27}}}, "ground_state": {"method": "r²SCAN", "program": "dft", "energy_above_hull_meV_per_atom": 29, "magnetic_order": "antiferromagnetic", "kind_of_order_is_decided_in_this_method": false}, "notes_on_the_results": {"notes": ["In 10²¹ V/m², Vzz comes out as +25.5 (asymmetry 0.89) at Pu. That isn't given as a value, since the f shell may be partly filled, and this calculation can't be relied on for which of its orbitals are filled.", "The gradients are those of the magnetic state, whose order, uneven filling of the orbitals or slight distortion can give a site a gradient or an asymmetry that the structure's symmetry forbids. Where it makes a site's atoms differ, the largest is given. Vzz runs from +3.71 to +3.84 at S2. An NQR line leaves out the hyperfine field of that order, which would split it.", "Where the asymmetry is near 1, Vzz's sign and axis say little.", "The remaining notes are on the crystal's structure and ground state.", "The ground state's moments on plutonium are the spins alone, without the orbital moments that spin–orbit coupling brings. The real moments on plutonium, and their order, may be quite different, or they may vanish.", "The magnetic order is undecided, since the lowest states are too close to rank with confidence.", "In its magnetic order, a distortion strains the crystal by up to 0.3% and shifts atoms by up to 0.01 Å, which is averaged out in the structure that is given."]}, "run_times": {"this_property": ["r²SCAN single point with electric field gradients (22 atoms, 96 k-points, spin-polarised): 4.1 min on 16 vCPUs (Intel Xeon)."]}}